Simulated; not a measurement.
{"formula": "Rb2NaScF6", "space_group": "Fm-3m", "property": "electric field gradients and quadrupole couplings", "method": {"name": "r²SCAN", "program": "dft", "known_error": "In our tests on 74 crystals, 83 quadrupole couplings of various elements lay typically 10% from the measured ones, and within 25% four times in five, though small ones can be far off."}, "notes": ["The gradients are for atoms at rest. Vzz is the tensor's principal value of largest size.", "The remaining notes are on the crystal's structure and ground state.", "The gap of a halide in r²SCAN is typically 25 to 35% too narrow, by our tests."], "values": {"sites": {"Rb": {"Vzz_1e21_V_per_m2": 0.0}, "Na": {"Vzz_1e21_V_per_m2": 0.0}, "Sc": {"Vzz_1e21_V_per_m2": 0.0}, "F": {"Vzz_1e21_V_per_m2": 2.07, "asymmetry": 0.0, "Vzz_axis": "along ⟨100⟩ (towards a neighbouring Sc)"}}}, "structure": {"cell": {"a": 8.571}, "sites": [["Rb", "8c", 0.25, 0.25, 0.25], ["Na", "4a", 0, 0, 0], ["Sc", "4b", 0.5, 0.5, 0.5], ["F", "24e", 0.2647, 0, 0]], "relaxed_in": "r²SCAN", "starting_structure": "a calculated one from the Materials Project"}, "ground_state": {"method": "r²SCAN", "program": "dft", "energy_above_hull_meV_per_atom": 0, "magnetic_order": "none"}, "notes_on_the_results": {"notes": ["Among the atoms of F, Vzz lies along 3 different directions.", "By Löwdin's projections, F's p orbital along the axis of Vzz holds 1.88 electrons, and the two across it 1.92 each on average. These counts move charge from anions to cations, so they compare only between sites with like neighbours, and to about 0.03 electron. In our tests an imbalance of under 0.2 electron followed the gradient poorly."]}, "run_times": {"this_property": ["r²SCAN single point with electric field gradients (10 atoms, 6×6×6 k-mesh): 6 s on 4 vCPUs (Intel Xeon).", "r²SCAN single point (10 atoms, 6×6×6 k-mesh): 7 s on 4 vCPUs (Intel Xeon).", "Together these used 52 vCPU-seconds."]}}